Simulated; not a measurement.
{"formula": "Ca2CuNSe", "space_group": "P4/mmm", "property": "orbital make-up of the electronic states", "method": {"name": "r²SCAN, with Löwdin's projections of the states", "program": "our DFT code", "known_error": "In our tests on 61 crystals, our DFT code and VASP agreed within 0.05 eV on a centre and 1 point on a share nine times in ten, but another choice of orbitals often changes a share by 10 to 60% of itself, and typically moves a centre by 0.1 eV, or by 0.3 for an early metal's d and 0.7 for a metal's p."}, "notes": ["Our DFT code projects the states on free atoms' orbitals, made orthogonal by Löwdin's method, and our own script averages over energy, so counts and shares are approximate.", "A shell's centre is the mean energy of the middle 80% of its filled states, over all its element's atoms, and its marks are the means around their 10% and 90% points. Its count includes its share of the bonds, so a formally empty shell has one too.", "What a shell has below the lowest energy that is counted, as in the 2s bands of N, O and F, is left out, so its count can be short.", "Energies are from the valence-band top, and states are counted down to −12 eV. A shell may have gaps between its marks, so its centre is a mean and needn't be a level. Weight in a distant band can pull a mark far out, and the centre too.", "The shares of the highest filled and the lowest empty state are means over any states that are degenerate with them. Those within 0.3 eV can differ, since a flatter band nearby can outweigh that state.", "The rest of the states lies in shells that aren't named, such as most elements' outer s, or in no orbital, as between the atoms. Most metals' empty p shells aren't projected on, so their neighbours' counts and shares take in part of that weight.", "The empty d shell of Ca is projected on for the shares, and not for the counts.", "The d shell of Ca is wide enough to take in part of the neighbours' states, so its weight in the filled states can be too high.", "These states are calculated without spin–orbit coupling, which would split Se 4p.", "The remaining notes are on the crystal's structure and ground state.", "r²SCAN puts Cu's and Ag's filled d levels too high, so such a compound's gap is typically 0.6 to 1.1 eV too narrow, and can close."], "values": {"filled_shells": {"Cu 3d": {"electrons_per_atom": 9.6, "centre_eV": -2.86, "lower_mark_eV": -4.3, "upper_mark_eV": -1.4}, "N 2p": {"electrons_per_atom": 4.8, "centre_eV": -3.06, "lower_mark_eV": -5.4, "upper_mark_eV": -0.7}, "Se 4p": {"electrons_per_atom": 5.3, "centre_eV": -3.49, "lower_mark_eV": -4.7, "upper_mark_eV": -1.8}}, "shares_within_0.3_eV_of_the_valence_band_top_percent": {"N 2p": 54, "Cu 3d": 36, "Ca 3d": 6, "the rest": 4}, "shares_within_0.3_eV_of_the_conduction_band_bottom_percent": {"Ca 3d": 52, "Cu 3d": 17, "N 2p": 2, "Se 4p": 2, "the rest": 27}, "shares_of_the_highest_filled_state_percent": {"N 2p": 62, "Cu 3d": 34, "the rest": 5}, "shares_of_the_lowest_empty_state_percent": {"Ca 3d": 48, "Cu 3d": 21, "the rest": 31}}, "structure": {"cell": {"a": 4.934, "c": 3.751}, "sites": [["Ca", "2e", 0, 0.5, 0.5], ["Cu", "1a", 0, 0, 0], ["N", "1b", 0, 0, 0.5], ["Se", "1c", 0.5, 0.5, 0]], "relaxed_in": "r²SCAN", "starting_structure": "a calculated one from the Alexandria database"}, "ground_state": {"method": "r²SCAN", "program": "our DFT code", "energy_above_hull_meV_per_atom": 83, "magnetic_order": "none"}, "run_times": {"this_property": ["Our DFT code, r²SCAN single point with density of states, 2 runs (5 atoms, 288 k-points, 1,815-point k-mesh for the density of states): 21 s each on 4 vCPUs (AMD EPYC).", "Of these, the runs added for the analysis of the shells (methods run: r²SCAN) used 84 vCPU-seconds.", "Of these, the runs added for the analysis of the band edges (methods run: r²SCAN) used 84 vCPU-seconds.", "A calculation may also rest on runs that weren't added for it."]}}